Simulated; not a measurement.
{"series": "Loss of X from AsMe2X as a radical, in the gas", "what_changes": "the ligand X", "about": "These values are gathered from the members' own records, and the series may have further members that aren't given here. A pair of members is compared in the methods that have both. The methods disagree on it if two put it in opposite orders, each by more than any stated margin, and it's otherwise too close to tell if one is within that margin. Signs are counted likewise. A percentage is null where the mean size is within the margin. Agreement between methods doesn't show that they're right.", "quantities": [{"quantity": "the reaction's enthalpy at 298 K, in kJ/mol", "methods_and_checks": ["Single points, in Gaussian bases, on PBE0-D3(BJ) structures, with shared vibrational and spin–orbit terms. CCSD(T) is in a triple-zeta basis, with MP2's correction to quadruple zeta. A member may never have been made. The check that follows covers only the members that are marked as within it. On 36 measured main-group bond enthalpies (nearly all to H, halogens or alkyls, and none of them to Ga or In), ωB97M-V is off by a mean of 10 kJ/mol (3.1%), and passes the marks that were set beforehand."], "members": [{"member": "AsHMe2 (X = H)", "note": "It's within the check.", "ωB97M-V": 299.7, "PBE0-D3(BJ)": 292.4, "r²SCAN-D4": 294.1, "ωB97M(2)": 305.2, "CCSD(T)": 303.7}, {"member": "AsMe3 (X = Me)", "note": "It's within the check.", "ωB97M-V": 271.2, "PBE0-D3(BJ)": 266.8, "r²SCAN-D4": 250.1, "ωB97M(2)": 279.4, "CCSD(T)": 271.3}, {"member": "AsMe2Et (X = Et)", "note": "It's within the check.", "ωB97M-V": 258.2, "PBE0-D3(BJ)": 251.9, "r²SCAN-D4": 235.4, "ωB97M(2)": 268.8, "CCSD(T)": 263.0}, {"member": "AsMe2(nPr) (X = nPr, propyl)", "note": "It's within the check.", "ωB97M-V": 260.3, "PBE0-D3(BJ)": 253.9, "r²SCAN-D4": 237.6, "ωB97M(2)": 271.2, "CCSD(T)": 265.6}, {"member": "AsMe2(iPr) (X = iPr, isopropyl)", "note": "It's within the check.", "ωB97M-V": 248.8, "PBE0-D3(BJ)": 239.9, "r²SCAN-D4": 223.8, "ωB97M(2)": 261.5, "CCSD(T)": 257.5}, {"member": "AsMe2(iBu) (X = iBu, isobutyl)", "note": "It's within the check.", "ωB97M-V": 261.7, "PBE0-D3(BJ)": 255.2, "r²SCAN-D4": 238.5, "ωB97M(2)": 272.2, "CCSD(T)": 266.7}, {"member": "AsMe2(tBu) (X = tBu, tert-butyl)", "note": "It's within the check.", "ωB97M-V": 238.8, "PBE0-D3(BJ)": 226.4, "r²SCAN-D4": 210.3, "ωB97M(2)": 252.6, "CCSD(T)": 249.7}, {"member": "AsMe2(CF3) (X = CF3, trifluoromethyl)", "note": "It's within the check.", "ωB97M-V": 286.3, "PBE0-D3(BJ)": 267.4, "r²SCAN-D4": 261.9, "ωB97M(2)": 289.1, "CCSD(T)": 283.6}, {"member": "AsMe2(vinyl) (X = vinyl, vinyl)", "ωB97M-V": 306.1, "PBE0-D3(BJ)": 300.5, "r²SCAN-D4": 284.1, "ωB97M(2)": 316.5, "CCSD(T)": 308.7}, {"member": "AsMe2Ph (X = Ph)", "ωB97M-V": 314.9, "PBE0-D3(BJ)": 307.1, "r²SCAN-D4": 288.7, "ωB97M(2)": 326.3, "CCSD(T)": 318.1}, {"member": "AsMe2(SiH3) (X = SiH3, silyl)", "note": "It's within the check.", "ωB97M-V": 263.4, "PBE0-D3(BJ)": 259.1, "r²SCAN-D4": 247.4, "ωB97M(2)": 269.0, "CCSD(T)": 263.3}, {"member": "AsMe2(SiMe3) (X = SiMe3, trimethylsilyl)", "note": "It's within the check.", "ωB97M-V": 277.7, "PBE0-D3(BJ)": 268.8, "r²SCAN-D4": 256.8, "ωB97M(2)": 282.6, "CCSD(T)": 278.6}, {"member": "AsMe2F (X = F)", "note": "It's within the check.", "ωB97M-V": 453.3, "PBE0-D3(BJ)": 441.0, "r²SCAN-D4": 449.3, "ωB97M(2)": 455.2, "CCSD(T)": 446.3}, {"member": "AsMe2Cl (X = Cl)", "note": "It's within the check.", "ωB97M-V": 338.0, "PBE0-D3(BJ)": 337.5, "r²SCAN-D4": 336.0, "ωB97M(2)": 339.2, "CCSD(T)": 329.0}, {"member": "AsMe2I (X = I)", "note": "It's within the check.", "ωB97M-V": 208.9, "PBE0-D3(BJ)": 224.1, "r²SCAN-D4": 217.9, "ωB97M(2)": 224.5, "CCSD(T)": 219.6}, {"member": "AsMe2(NCO) (X = NCO, isocyanato)", "ωB97M-V": 337.2, "PBE0-D3(BJ)": 338.2, "r²SCAN-D4": 327.6, "ωB97M(2)": 348.6, "CCSD(T)": 337.4}, {"member": "AsMe2(NH2) (X = NH2, amido)", "ωB97M-V": 288.6, "PBE0-D3(BJ)": 281.5, "r²SCAN-D4": 270.2, "ωB97M(2)": 297.2, "CCSD(T)": 286.4}, {"member": "AsMe2(NHMe) (X = NHMe, methylamido)", "ωB97M-V": 260.7, "PBE0-D3(BJ)": 252.2, "r²SCAN-D4": 239.0, "ωB97M(2)": 271.5, "CCSD(T)": 264.1}, {"member": "AsMe2(NHtBu) (X = NHtBu, tert-butylamido)", "ωB97M-V": 264.9, "PBE0-D3(BJ)": 255.9, "r²SCAN-D4": 242.6, "ωB97M(2)": 275.9, "CCSD(T)": 268.4}, {"member": "AsMe2(NMe2) (X = NMe2, dimethylamido)", "ωB97M-V": 236.8, "PBE0-D3(BJ)": 227.5, "r²SCAN-D4": 213.2, "ωB97M(2)": 249.7, "CCSD(T)": 243.7}, {"member": "AsMe2(NEtMe) (X = NEtMe, ethylmethylamido)", "ωB97M-V": 234.1, "PBE0-D3(BJ)": 224.8, "r²SCAN-D4": 209.8, "ωB97M(2)": 246.7, "CCSD(T)": 241.4}, {"member": "AsMe2(NEt2) (X = NEt2, diethylamido)", "ωB97M-V": 230.1, "PBE0-D3(BJ)": 220.7, "r²SCAN-D4": 205.4, "ωB97M(2)": 242.9, "CCSD(T)": 238.3}, {"member": "AsMe2(NiPr2) (X = NiPr2, diisopropylamido)", "ωB97M-V": 229.8, "PBE0-D3(BJ)": 219.7, "r²SCAN-D4": 201.8, "ωB97M(2)": 239.9, "CCSD(T)": 233.4}, {"member": "AsMe2(hmds) (X = hmds, bis(trimethylsilyl)amido)", "ωB97M-V": 292.0, "PBE0-D3(BJ)": 283.6, "r²SCAN-D4": 264.0, "ωB97M(2)": 303.5, "CCSD(T)": 298.6}, {"member": "AsMe2(OH) (X = OH, hydroxo)", "ωB97M-V": 350.8, "PBE0-D3(BJ)": 341.5, "r²SCAN-D4": 341.0, "ωB97M(2)": 359.6, "CCSD(T)": 350.4}, {"member": "AsMe2(OMe) (X = OMe, methoxo)", "ωB97M-V": 293.2, "PBE0-D3(BJ)": 280.7, "r²SCAN-D4": 276.3, "ωB97M(2)": 306.2, "CCSD(T)": 302.2}, {"member": "AsMe2(OEt) (X = OEt, ethoxo)", "ωB97M-V": 293.9, "PBE0-D3(BJ)": 281.1, "r²SCAN-D4": 276.4, "ωB97M(2)": 307.6, "CCSD(T)": 304.5}, {"member": "AsMe2(OiPr) (X = OiPr, isopropoxo)", "ωB97M-V": 303.1, "PBE0-D3(BJ)": 290.1, "r²SCAN-D4": 285.1, "ωB97M(2)": 315.9, "CCSD(T)": 311.6}, {"member": "AsMe2(OtBu) (X = OtBu, tert-butoxo)", "ωB97M-V": 301.7, "PBE0-D3(BJ)": 288.9, "r²SCAN-D4": 283.3, "ωB97M(2)": 314.2, "CCSD(T)": 310.2}, {"member": "AsMe2(OSiMe3) (X = OSiMe3, trimethylsiloxo)", "ωB97M-V": 362.0, "PBE0-D3(BJ)": 350.1, "r²SCAN-D4": 342.9, "ωB97M(2)": 374.0, "CCSD(T)": 369.6}, {"member": "AsMe2(SH) (X = SH, sulfanyl)", "ωB97M-V": 269.5, "PBE0-D3(BJ)": 271.9, "r²SCAN-D4": 265.1, "ωB97M(2)": 275.2, "CCSD(T)": 266.6}, {"member": "AsMe2(SMe) (X = SMe, methanethiolato)", "ωB97M-V": 250.8, "PBE0-D3(BJ)": 252.1, "r²SCAN-D4": 244.8, "ωB97M(2)": 258.9, "CCSD(T)": 252.3}], "agreement": {"margin": 4.0, "all methods": {"on_each_member's_sign": {"agree": 32, "disagree": 0}, "on_each_pair's_order": {"agree": 425, "disagree": 20, "too_close_to_tell": 51}}, "PBE0-D3(BJ) against ωB97M-V": {"on_each_member's_sign": {"agree": 32, "disagree": 0}, "on_each_pair's_order": {"agree": 446, "disagree": 2, "too_close_to_tell": 48}, "mean_difference": -7.31, "mean_absolute_difference_as_percent_of_the_mean_size": 3.0, "mean_absolute_difference_in_changes_between_members_as_percent_of_their_mean_size": 12.2}, "r²SCAN-D4 against ωB97M-V": {"on_each_member's_sign": {"agree": 32, "disagree": 0}, "on_each_pair's_order": {"agree": 446, "disagree": 12, "too_close_to_tell": 38}, "mean_difference": -17.7, "mean_absolute_difference_as_percent_of_the_mean_size": 6.4, "mean_absolute_difference_in_changes_between_members_as_percent_of_their_mean_size": 19.0}, "ωB97M(2) against ωB97M-V": {"on_each_member's_sign": {"agree": 32, "disagree": 0}, "on_each_pair's_order": {"agree": 458, "disagree": 0, "too_close_to_tell": 38}, "mean_difference": 9.82, "mean_absolute_difference_as_percent_of_the_mean_size": 3.5, "mean_absolute_difference_in_changes_between_members_as_percent_of_their_mean_size": 7.9}, "CCSD(T) against ωB97M-V": {"on_each_member's_sign": {"agree": 32, "disagree": 0}, "on_each_pair's_order": {"agree": 456, "disagree": 0, "too_close_to_tell": 40}, "mean_difference": 3.67, "mean_absolute_difference_as_percent_of_the_mean_size": 1.8, "mean_absolute_difference_in_changes_between_members_as_percent_of_their_mean_size": 11.2}}}, {"quantity": "the length of the bond that breaks, in Å", "methods_and_checks": ["Relaxed in PBE0-D3(BJ), in the DFT code. On 33 measured gas-phase bond lengths, PBE0-D3(BJ) is off by a mean of 0.009 Å (0.5%), and passes the marks that were set beforehand."], "members": [{"member": "AsHMe2 (X = H)", "PBE0-D3(BJ)": 1.523}, {"member": "AsMe3 (X = Me)", "PBE0-D3(BJ)": 1.963}, {"member": "AsMe2Et (X = Et)", "PBE0-D3(BJ)": 1.972}, {"member": "AsMe2(nPr) (X = nPr, propyl)", "PBE0-D3(BJ)": 1.97}, {"member": "AsMe2(iPr) (X = iPr, isopropyl)", "PBE0-D3(BJ)": 1.983}, {"member": "AsMe2(iBu) (X = iBu, isobutyl)", "PBE0-D3(BJ)": 1.974}, {"member": "AsMe2(tBu) (X = tBu, tert-butyl)", "PBE0-D3(BJ)": 2.005}, {"member": "AsMe2(CF3) (X = CF3, trifluoromethyl)", "PBE0-D3(BJ)": 2.007}, {"member": "AsMe2(vinyl) (X = vinyl, vinyl)", "PBE0-D3(BJ)": 1.94}, {"member": "AsMe2Ph (X = Ph)", "PBE0-D3(BJ)": 1.956}, {"member": "AsMe2(SiH3) (X = SiH3, silyl)", "PBE0-D3(BJ)": 2.357}, {"member": "AsMe2(SiMe3) (X = SiMe3, trimethylsilyl)", "PBE0-D3(BJ)": 2.368}, {"member": "AsMe2F (X = F)", "PBE0-D3(BJ)": 1.765}, {"member": "AsMe2Cl (X = Cl)", "PBE0-D3(BJ)": 2.203}, {"member": "AsMe2I (X = I)", "PBE0-D3(BJ)": 2.568}, {"member": "AsMe2(NCO) (X = NCO, isocyanato)", "PBE0-D3(BJ)": 1.867}, {"member": "AsMe2(NH2) (X = NH2, amido)", "PBE0-D3(BJ)": 1.856}, {"member": "AsMe2(NHMe) (X = NHMe, methylamido)", "PBE0-D3(BJ)": 1.852}, {"member": "AsMe2(NHtBu) (X = NHtBu, tert-butylamido)", "PBE0-D3(BJ)": 1.857}, {"member": "AsMe2(NMe2) (X = NMe2, dimethylamido)", "PBE0-D3(BJ)": 1.858}, {"member": "AsMe2(NEtMe) (X = NEtMe, ethylmethylamido)", "PBE0-D3(BJ)": 1.854}, {"member": "AsMe2(NEt2) (X = NEt2, diethylamido)", "PBE0-D3(BJ)": 1.855}, {"member": "AsMe2(NiPr2) (X = NiPr2, diisopropylamido)", "PBE0-D3(BJ)": 1.842}, {"member": "AsMe2(hmds) (X = hmds, bis(trimethylsilyl)amido)", "PBE0-D3(BJ)": 1.877}, {"member": "AsMe2(OH) (X = OH, hydroxo)", "PBE0-D3(BJ)": 1.81}, {"member": "AsMe2(OMe) (X = OMe, methoxo)", "PBE0-D3(BJ)": 1.807}, {"member": "AsMe2(OEt) (X = OEt, ethoxo)", "PBE0-D3(BJ)": 1.807}, {"member": "AsMe2(OiPr) (X = OiPr, isopropoxo)", "PBE0-D3(BJ)": 1.805}, {"member": "AsMe2(OtBu) (X = OtBu, tert-butoxo)", "PBE0-D3(BJ)": 1.808}, {"member": "AsMe2(OSiMe3) (X = OSiMe3, trimethylsiloxo)", "PBE0-D3(BJ)": 1.798}, {"member": "AsMe2(SH) (X = SH, sulfanyl)", "PBE0-D3(BJ)": 2.252}, {"member": "AsMe2(SMe) (X = SMe, methanethiolato)", "PBE0-D3(BJ)": 2.239}]}]}